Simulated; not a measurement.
{"formula": "LaY2Ag2", "space_group": "Cmcm", "property": "optical response and colour of a metal", "method": {"name": "r²SCAN", "program": "dft", "known_error": "In our tests on 21 metals, its reflectance near 633 nm missed the measured one by 4 percentage points in the median, but by 19 to 28 in copper, TiN and AuAl₂, and in an earlier test by 38 in VN."}, "notes": ["The spectrum is that of independent particles, without local fields or spin–orbit coupling. The free electrons' damping isn't calculated, but taken as 0.1 eV. The transitions between bands are smeared by 0.1 eV, and their lifetimes, which would smooth peaks and dips, are left out.", "A reflectance is a flat surface's at normal incidence, and the colour is that of its mirror reflection in daylight. They and ε are means over polarisations. The film is free-standing and has that mean ε, and the sunlight is AM1.5G. The sphere is far smaller than the wavelength, and a value for a range is a mean over photon energy.", "r²SCAN puts the filled d bands of Ag too high, so any transitions from them begin too low, in a true metal by some tenths of an eV. r²SCAN misplaces the f levels of La, so the transitions from or to them are unreliable.", "The lowest plasmon is taken as the first energy at which ε₁ rises through zero with an ε₂ under 2, or under 5 if that zero is sharp. The strongest peak of energy loss can lie far higher. Over 8 eV ε₁ often grazes zero, so the plasmon can be many eV wide, and another zero could have counted. Its energy hasn't been tested against measurement."], "structure": {"cell": {"a": 3.673, "b": 27.379, "c": 5.397}, "sites": [["La", "4c", 0, 0.1429, 0.25], ["Y", "4c", 0, 0.7676, 0.25], ["Y", "4c", 0, 0.9531, 0.25], ["Ag", "4c", 0, 0.3584, 0.25], ["Ag", "4c", 0, 0.5416, 0.25]], "relaxed_in": "r²SCAN", "starting_structure": "a calculated one from the Alexandria database"}, "values": {"unscreened_plasma_energy_of_free_electrons_eV": 3.21, "least_unscreened_plasma_energy_over_polarisations_eV": 2.09, "polarisation_of_plasmon_and_onset": "along c", "lowest_plasmon_eV": 11.17, "interband_onset_eV": null, "reflectance_percent": {"450 nm": 50, "550 nm": 51, "633 nm": 56, "650 nm": 56}, "permittivity_at_633_nm": {"ε1": -4.8, "ε2": 14}, "interband_ε2": {"0.5 eV": 81, "0.75 eV": 55, "1 eV": 31, "1.25 eV": 21, "1.5 eV": 16, "2 eV": 13, "3 eV": 8.2, "5 eV": 5.0}, "plasmonic_quality_−ε1/ε2_at_633_nm": 0.34, "colour_CIELAB": {"L*": 77, "a*": 3, "b*": 2, "C*": 4}, "sunlight_absorbed_by_an_opaque_piece_percent": 40, "daylight_through_a_10_nm_film_percent": 35, "width_of_hyperbolic_range_eV": 0.0, "absorption_of_a_small_sphere_in_water_um2_per_um3": {"400 to 700 nm": 25, "700 to 1350 nm": 7.0}, "mean_interband_ε2_from_800_to_2500_nm": 37}, "ground_state": {"method": "r²SCAN", "program": "dft", "energy_above_hull_meV_per_atom": 53, "magnetic_order": "none"}, "notes_on_the_results": {"notes": ["The free electrons' plasma energy is 3.21 eV (3.6 along a, 2.1 along b and 3.7 along c). The plasmon is given for light polarised along c, where the crystal conducts best. That polarisation's ε₁ first rises through zero at 5.49 eV, but with an ε₂ of 4.2 that is too damped to count as a plasmon. With such a loss a zero counts only if its width is under a fifth of its energy, and this one's width is 3.34 eV. The lowest zero that is sharp, or has little loss, is the plasmon at 11.17 eV.", "Up to 8 eV, the mean ε₂ of the transitions between bands has a local peak of 5.6 at 6.6 eV. For light polarised along c, the ε₂ of the transitions between bands is already over 1 at 0.3 eV, the lowest energy that is looked at, so no onset is given. A clear window, in which it stays under 1 just above the plasmon, is looked for only where the plasmon lies under 5 eV.", "At 633 nm, depending on the polarisation, it reflects 56% along a, 54% along b and 57% along c, a contrast of 3 points.", "The absorption of a small sphere of it in water has no strong, clear peak between 0.5 and 5 eV, but rises to 73 μm² per μm³ by 5 eV. The sphere's plasmon needs ε₁ near −3.5 and a small ε₂.", "From 4.57 eV to 5.85 eV, ε₁ is negative for one polarisation and positive for another, and that is the widest of several such stretches. But to count as hyperbolic it has to be larger in size than ε₂ in both, and no such range is 0.05 eV wide. Within that stretch it comes nearest at 5.20 eV, where ε is −0.16 + 5.6i along a, 0.35 + 5.0i along b and −0.71 + 4.9i along c."]}, "run_times": {"this_property": ["r²SCAN single point with independent-particle optics (10 atoms, 336 k-points, 168-point k-mesh for the optics, 193 bands, k·p interpolation between the k-points): 3.1 min on 4 vCPUs (AMD EPYC)."]}}